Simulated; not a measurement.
{"molecule": "ZrCl3(OSiMe3)", "what": "How trichloro(trimethylsiloxo)zirconium ionises, takes up an electron and breaks into ions, in the gas", "formula": "C3H9Cl3OSiZr", "ligands": {"OSiMe3": "trimethylsiloxo"}, "about": "Each species is calculated as one molecule in vacuum, in its lowest form found. Molecules are chosen to fill series, and some have never been made.", "series": ["The ions of MCl3(OSiMe3), in the gas", "The ions of ZrCl3X, in the gas", "Ions by the loss of Cl from MCl3(OSiMe3), in the gas", "Ions by the loss of Cl from ZrCl3X, in the gas", "Ions by the loss of OSiMe3 from MCl3(OSiMe3), in the gas", "Ions by the loss of X from ZrCl3X, in the gas"], "method": {"program": "PySCF 2.15.1, with density fitting. Our own code converges most of its orbitals, by direct minimisation, moves the atoms, and does some of its sums in a faster order.", "structures": "Relaxed in ωB97X-D3(BJ) and def2-TZVP (def2-SVP on C and H past 12 atoms), with core potentials beyond Kr, and with diffuse s and p functions for an anion. Differences of its forces gave the harmonic vibrations. Hirshfeld's charges and spins rest on spherical, spin-restricted Hartree–Fock atoms in their ground configurations, with fractional fillings.", "search": "A neutral's shapes, conformers and spins were searched with the learned potential OrbMol-v2, and then with DFT. Each ion was relaxed in its likely spins, first in def2-SVP, from the neutral's structure, from forms that the potential proposed and, with up to 8 atoms, from stretched and bent ones. It's the lowest form that any start reached, even if its bonds changed. Other isomers weren't searched for, and may lie lower.", "energies": "Differences of single points on those structures, with all electrons and scalar relativity (X2C), in x2c-TZVPPall with diffuse s, p and d functions (on H, x2c-TZVPall with a diffuse s). Each electronic state is the lowest found in ωB97X-D3(BJ), and the other methods start from it. Open shells are unrestricted, and so is a singlet where that was found to lower it. The main method is ωB97M-V, whose VV10 term is added after convergence, and B2GP-PLYP is a double hybrid. Each species has the spin that is lowest in ωB97M-V, unless all three other functionals put another lower. PBE0, and r²SCAN more so, tend to spread a hole or an extra electron too widely, which makes such ions too stable. An anion counts only if it holds its electron, in ωB97M-V and at its own structure, since the energy of one that doesn't depends on the basis.", "shared_terms": "Every method's value includes the same spin–orbit shift, from two-component X2C with Boettger's screening, in a split-valence basis, with 30% exact and 70% non-collinear Slater exchange, whose spin part is scaled where a transition metal's spin would otherwise change. In tests that scaling itself lowered a state by up to 0.14 eV (2% of an ionisation energy), and which states had it isn't recorded. The shift can also miss much of a degenerate level's lowering, which matters most in small radicals of heavy metals. Adiabatic values and thresholds are for 0 K, with the same unscaled zero-point energies. Vertical ones have none. An affinity is positive where the anion lies below the neutral.", "neutrals_whose_search_was_refined_in_PBE0-D3(BJ)_in_dft": ["ZrCl3(OSiMe3)", "ZrCl3", "OSiMe3"]}, "checks_against_measurements": ["On 24 measured vertical ionisation energies of transition metals' compounds (d⁰ and d¹⁰ halides and oxides, metallocenes and two carbonyls), ωB97M-V is off by a mean of 0.22 eV (2.3%), which passes the limit of 5% that was set beforehand, as do its trends. It had no case like this one, so this counts as unchecked.", "On 23 measured adiabatic ionisation energies of transition metals' compounds (small oxides, carbonyls, Cp compounds and three monofluorides), ωB97M-V is off by a mean of 0.22 eV (2.9%), which passes the limit of 5% that was set beforehand, as do its trends. It had no case like this one, so this counts as unchecked.", "On 36 measured adiabatic electron affinities of transition metals' compounds (mostly oxides and carbonyls, with only two halides), ωB97M-V is off by a mean of 0.20 eV (9.8%), which passes the limit of 12% that was set beforehand, as do its trends. It had no case like this one, so this counts as unchecked.", "On 14 measured vertical detachment energies (two thirds of them of metal halides' closed-shell anions), ωB97M-V is off by a mean of 0.13 eV (2.7%), but that is too few to judge. It gave no value for 1 more. Its mean signed error is -2.0%, and its largest is 0.22 eV. Its differences between related molecules are 17% off, and 5 of the 5 that are clearly not zero have the right sign. The other methods' mean errors are PBE0-D3(BJ) 11.1% on 14, r²SCAN-D4 15.0% on 14, B2GP-PLYP-D3(BJ) 5.4% on 14, CCSD(T) 1.2% on 14.", "On 16 measured thresholds of dissociative ionisation (of halomethanes, three hydrides and three carbonyls), ωB97M-V is off by a mean of 0.25 eV (2.1%), which passes the limit of 3% that was set beforehand, as do its trends. It had no case like this one, so this counts as unchecked.", "Vertical affinities and the other thresholds have no check of their own."], "check_of_the_search": "120 of these molecules, of up to 25 atoms, were drawn at random and calculated again from other starts, with twice the search. Of 63 main-group ones, 59 kept their ionisation energies and adiabatic affinity within 0.05 eV (about 0.5% of an ionisation energy), and in 1 a value changed by over 0.2 eV or only one search found the ion. Of 57 with a transition metal, 54 kept their ionisation energies and adiabatic affinity within 0.05 eV (about 0.5% of an ionisation energy), and in none a value changed by over 0.2 eV or only one search found the ion.", "check_in_a_second_code": "Psi4 1.11 repeated ωB97M-V's single points for 56 small molecules drawn at random, from its own first guess and with no search for the electronic state. Of 99 adiabatic ionisation energies and affinities, 88 agree within 0.02 eV (about 0.2% of an ionisation energy, or 1% of an affinity), and 9 differ by over 0.1 eV. In 8 of those Psi4's total energies are the higher, as they would be if it stopped in a higher state. The median difference is 0.3 meV. ", "doubts": ["Some of these results are doubtful; see the notes after them."], "ionisation": {"vertical_ionisation_energy": {"eV": {"ωB97M-V": 10.71, "PBE0-D3(BJ)": 10.27, "r²SCAN-D4": 9.9, "B2GP-PLYP-D3(BJ)": 10.71}, "agreement": "They agree on its sign, and span 0.81 eV (8% of ωB97M-V's).", "of_which_eV": {"spin–orbit": -0.01}}, "adiabatic_ionisation_energy": {"eV": {"ωB97M-V": 9.61, "PBE0-D3(BJ)": 9.45, "r²SCAN-D4": 9.33, "B2GP-PLYP-D3(BJ)": 9.58}, "agreement": "They agree on its sign, and span 0.28 eV (3% of ωB97M-V's).", "of_which_eV": {"zero-point": -0.07, "spin–orbit": 0.0}}, "the_ion's_relaxation_from_the_neutral's_structure_in_ωB97M-V_eV": -1.04, "the_orbital_that_is_emptied_in_ωB97M-V": {"percent_on": {"C 2p": 54, "O 2p": 19, "Si 3p": 9, "H 1s": 6, "Cl 3p": 5}, "rms_radius_Å": 2.1, "without_that_electron_it_is_a": "doublet"}}, "attachment": {"vertical_electron_affinity": {"eV": {"ωB97M-V": 0.33, "PBE0-D3(BJ)": 0.31, "r²SCAN-D4": 0.3, "B2GP-PLYP-D3(BJ)": 0.16}, "agreement": "They agree on its sign, and span 0.17 eV (52% of ωB97M-V's).", "of_which_eV": {"spin–orbit": 0.01}}, "adiabatic_electron_affinity": {"eV": {"ωB97M-V": 1.14, "PBE0-D3(BJ)": 1.04, "r²SCAN-D4": 1.02, "B2GP-PLYP-D3(BJ)": 1.0}, "agreement": "They agree on its sign, and span 0.14 eV (12% of ωB97M-V's).", "of_which_eV": {"zero-point": 0.03, "spin–orbit": 0.0}}, "anion's_vertical_detachment_energy": {"eV": {"ωB97M-V": 2.07, "PBE0-D3(BJ)": 1.99, "r²SCAN-D4": 1.91, "B2GP-PLYP-D3(BJ)": 1.92}, "agreement": "They agree on its sign, and span 0.16 eV (8% of ωB97M-V's).", "of_which_eV": {"spin–orbit": 0.0}}, "the_ion's_relaxation_from_the_neutral's_structure_in_ωB97M-V_eV": -0.8, "the_extra_electron's_orbital_in_the_relaxed_anion_in_ωB97M-V": {"percent_on": {"Zr 4d": 69, "Zr 5s": 12, "Cl 3p": 10, "beyond the free atoms' filled and partly filled shells": 7}, "rms_radius_Å": 1.7, "without_that_electron_it_is_a": "singlet"}}, "breaking": {"a_threshold_is": "The least energy that an electron has to bring, for two parts at rest in their lowest forms. An ion can appear later than that, since no barrier or rate of breaking is calculated, and attachment happens only at the molecule's resonances, which aren't calculated either. A negative threshold means that the step gives out energy. To break a bond into neutrals or an ion pair, an electron usually has to excite the molecule first, which can take several eV more than the energy given. Only the breaks that are listed were calculated, and another, such as one within a ligand or the loss of H2 or HX, may need less.", "breaks": [{"parts": [{"species": "ZrCl2(OSiMe3)", "name": "dichloro(trimethylsiloxo)zirconium", "spins": {"ZrCl2(OSiMe3)": "doublet", "ZrCl2(OSiMe3)⁺": "singlet", "ZrCl2(OSiMe3)⁻": "singlet"}, "in_ωB97M-V_eV": {"adiabatic ionisation energy, to ZrCl2(OSiMe3)⁺ (rearranged)": 6.68, "adiabatic electron affinity": 1.08}, "notes": ["ZrCl2(OSiMe3)⁺ has 1 new Zr–Si contact at a bonding distance (2.76 Å) and 1 new Zr–C contact at a bonding distance (2.35 Å).", "In the search's def2-SVP, the lowest form with the neutral's bonds is a singlet 0.5 eV higher, which may not be a minimum."]}, {"species": "Cl", "name": "chlorine atom", "spins": {"Cl": "doublet", "Cl⁺": "triplet", "Cl⁻": "singlet"}, "in_ωB97M-V_eV": {"adiabatic ionisation energy": 12.99, "adiabatic electron affinity": 3.59}}], "thresholds": [{"bond dissociation energy at 0 K": "ZrCl3(OSiMe3) → ZrCl2(OSiMe3) + Cl", "eV": {"ωB97M-V": 5.01, "PBE0-D3(BJ)": 5.0, "r²SCAN-D4": 5.06, "B2GP-PLYP-D3(BJ)": 5.07}, "agreement": "They agree on its sign, and span 0.07 eV (1% of ωB97M-V's).", "of_which_eV": {"zero-point": -0.05, "spin–orbit": -0.04}}, {"dissociative ionisation": "e⁻ + ZrCl3(OSiMe3) → ZrCl2(OSiMe3)⁺ (rearranged) + Cl + 2 e⁻", "eV": {"ωB97M-V": 11.69, "PBE0-D3(BJ)": 11.59, "r²SCAN-D4": 11.66, "B2GP-PLYP-D3(BJ)": 11.68}, "agreement": "They agree on its sign, and span 0.10 eV (1% of ωB97M-V's).", "of_which_eV": {"zero-point": -0.03, "spin–orbit": -0.04}, "dissociation_energy_of_ZrCl3(OSiMe3)⁺_into_these_in_ωB97M-V_eV": 2.08}, {"dissociative ionisation": "e⁻ + ZrCl3(OSiMe3) → ZrCl2(OSiMe3) + Cl⁺ + 2 e⁻", "eV": {"ωB97M-V": 18.0, "PBE0-D3(BJ)": 17.97, "r²SCAN-D4": 18.08, "B2GP-PLYP-D3(BJ)": 17.96}, "agreement": "They agree on its sign, and span 0.12 eV (1% of ωB97M-V's).", "of_which_eV": {"zero-point": -0.05, "spin–orbit": -0.01}, "dissociation_energy_of_ZrCl3(OSiMe3)⁺_into_these_in_ωB97M-V_eV": 8.39}, {"dissociative attachment": "e⁻ + ZrCl3(OSiMe3) → ZrCl2(OSiMe3)⁻ + Cl", "eV": {"ωB97M-V": 3.93, "PBE0-D3(BJ)": 4.12, "r²SCAN-D4": 4.22, "B2GP-PLYP-D3(BJ)": 4.05}, "agreement": "They agree on its sign, and span 0.29 eV (7% of ωB97M-V's).", "of_which_eV": {"zero-point": -0.07, "spin–orbit": -0.04}, "dissociation_energy_of_ZrCl3(OSiMe3)⁻_into_these_in_ωB97M-V_eV": 5.08}, {"dissociative attachment": "e⁻ + ZrCl3(OSiMe3) → ZrCl2(OSiMe3) + Cl⁻", "eV": {"ωB97M-V": 1.42, "PBE0-D3(BJ)": 1.48, "r²SCAN-D4": 1.49, "B2GP-PLYP-D3(BJ)": 1.57}, "agreement": "They agree on its sign, and span 0.15 eV (11% of ωB97M-V's).", "of_which_eV": {"zero-point": -0.05, "spin–orbit": 0.0}, "dissociation_energy_of_ZrCl3(OSiMe3)⁻_into_these_in_ωB97M-V_eV": 2.57}, {"ion pair": "e⁻ + ZrCl3(OSiMe3) → ZrCl2(OSiMe3)⁺ (rearranged) + Cl⁻ + e⁻", "eV": {"ωB97M-V": 8.1, "PBE0-D3(BJ)": 8.07, "r²SCAN-D4": 8.09, "B2GP-PLYP-D3(BJ)": 8.17}, "agreement": "They agree on its sign, and span 0.10 eV (1% of ωB97M-V's).", "of_which_eV": {"zero-point": -0.03, "spin–orbit": 0.0}}]}, {"parts": [{"species": "ZrCl3", "name": "zirconium trichloride", "spins": {"ZrCl3": "doublet", "ZrCl3⁺": "singlet", "ZrCl3⁻": "singlet"}, "in_ωB97M-V_eV": {"adiabatic ionisation energy": 7.89, "adiabatic electron affinity": 1.42}}, {"species": "OSiMe3", "name": "trimethylsiloxyl radical", "spins": {"OSiMe3": "doublet", "OSiMe3⁺": "singlet", "OSiMe3⁻": "singlet"}, "in_ωB97M-V_eV": {"adiabatic ionisation energy, to OSiMe3⁺ (rearranged)": 5.95, "adiabatic electron affinity": 2.89}, "notes": ["OSiMe3⁺ has 1 stretched or broken Si–C bond (2.78 Å) and 1 new C–O contact at a bonding distance (1.45 Å).", "In the search's def2-SVP, the lowest form with the neutral's bonds is a triplet 3.8 eV higher, which may not be a minimum."]}], "thresholds": [{"bond dissociation energy at 0 K": "ZrCl3(OSiMe3) → ZrCl3 + OSiMe3", "eV": {"ωB97M-V": 5.76, "PBE0-D3(BJ)": 5.66, "r²SCAN-D4": 5.63, "B2GP-PLYP-D3(BJ)": 5.97}, "agreement": "They agree on its sign, and span 0.34 eV (6% of ωB97M-V's).", "of_which_eV": {"zero-point": -0.08, "spin–orbit": 0.0}}, {"dissociative ionisation": "e⁻ + ZrCl3(OSiMe3) → ZrCl3⁺ + OSiMe3 + 2 e⁻", "eV": {"ωB97M-V": 13.65, "PBE0-D3(BJ)": 13.47, "r²SCAN-D4": 13.41, "B2GP-PLYP-D3(BJ)": 13.8}, "agreement": "They agree on its sign, and span 0.39 eV (3% of ωB97M-V's).", "of_which_eV": {"zero-point": -0.06, "spin–orbit": 0.0}, "dissociation_energy_of_ZrCl3(OSiMe3)⁺_into_these_in_ωB97M-V_eV": 4.04}, {"dissociative ionisation": "e⁻ + ZrCl3(OSiMe3) → ZrCl3 + OSiMe3⁺ (rearranged) + 2 e⁻", "eV": {"ωB97M-V": 11.71, "PBE0-D3(BJ)": 11.7, "r²SCAN-D4": 11.78, "B2GP-PLYP-D3(BJ)": 11.87}, "agreement": "They agree on its sign, and span 0.17 eV (1% of ωB97M-V's).", "of_which_eV": {"zero-point": 0.02, "spin–orbit": 0.0}, "dissociation_energy_of_ZrCl3(OSiMe3)⁺_into_these_in_ωB97M-V_eV": 2.1}, {"dissociative attachment": "e⁻ + ZrCl3(OSiMe3) → ZrCl3⁻ + OSiMe3", "eV": {"ωB97M-V": 4.34, "PBE0-D3(BJ)": 4.37, "r²SCAN-D4": 4.35, "B2GP-PLYP-D3(BJ)": 4.67}, "agreement": "They agree on its sign, and span 0.33 eV (8% of ωB97M-V's).", "of_which_eV": {"zero-point": -0.1, "spin–orbit": 0.0}, "dissociation_energy_of_ZrCl3(OSiMe3)⁻_into_these_in_ωB97M-V_eV": 5.49}, {"dissociative attachment": "e⁻ + ZrCl3(OSiMe3) → ZrCl3 + OSiMe3⁻", "eV": {"ωB97M-V": 2.87, "PBE0-D3(BJ)": 2.92, "r²SCAN-D4": 2.86, "B2GP-PLYP-D3(BJ)": 3.01}, "agreement": "They agree on its sign, and span 0.15 eV (5% of ωB97M-V's).", "of_which_eV": {"zero-point": -0.1, "spin–orbit": 0.0}, "dissociation_energy_of_ZrCl3(OSiMe3)⁻_into_these_in_ωB97M-V_eV": 4.01}, {"ion pair": "e⁻ + ZrCl3(OSiMe3) → ZrCl3⁻ + OSiMe3⁺ (rearranged) + e⁻", "eV": {"ωB97M-V": 10.29, "PBE0-D3(BJ)": 10.41, "r²SCAN-D4": 10.49, "B2GP-PLYP-D3(BJ)": 10.57}, "agreement": "They agree on its sign, and span 0.28 eV (3% of ωB97M-V's).", "of_which_eV": {"zero-point": 0.0, "spin–orbit": 0.0}}]}], "notes": ["In ωB97M-V the lowest dissociative ionisation here is e⁻ + ZrCl3(OSiMe3) → ZrCl2(OSiMe3)⁺ (rearranged) + Cl + 2 e⁻, at 11.69 eV. It's the lowest in the other methods too.", "Of the thresholds given, the lowest whose ion keeps its own bonds is e⁻ + ZrCl3(OSiMe3) → ZrCl3⁺ + OSiMe3 + 2 e⁻, at 13.65 eV.", "In ωB97M-V the lowest dissociative attachment here is e⁻ + ZrCl3(OSiMe3) → ZrCl2(OSiMe3) + Cl⁻, at 1.42 eV. It's the lowest in the other methods too."]}, "structures": [{"species": "ZrCl3(OSiMe3)", "spin": "singlet", "in_ωB97X-D3(BJ)": {"parts": [{"part": "Zr", "count": 1, "Hirshfeld_charge_e": 0.7}, {"part": "Cl", "count": 3, "distances_Å": {"Zr–Cl": 2.339}, "Hirshfeld_charge_e": -0.2}, {"part": "OSiMe3", "count": 1, "distances_Å": {"Zr–O": 1.873}, "Hirshfeld_charge_e": -0.11}], "angles_degrees": {"Cl–Zr–Cl": [111], "Cl–Zr–O": [108]}, "zero_point_energy_eV": 3.257, "atoms_Å": "Zr 0.000 0.000 0.000; Cl -0.732 -2.118 0.671; Cl -1.197 1.679 1.106; Cl 2.295 0.239 0.383; C -0.314 2.117 -3.917; Si -0.608 0.333 -3.481; C -2.377 -0.165 -3.770; C 0.578 -0.797 -4.363; O -0.311 0.173 -1.839; H -0.985 2.778 -3.346; H -0.495 2.294 -4.989; H 0.725 2.411 -3.696; H -3.067 0.483 -3.206; H -2.637 -0.087 -4.838; H -2.551 -1.206 -3.455; H 0.421 -1.846 -4.064; H 1.622 -0.529 -4.135; H 0.442 -0.733 -5.454"}}, {"species": "ZrCl3(OSiMe3)⁺", "spin": "doublet", "⟨S²⟩_in_ωB97M-V": 0.75, "starts_relaxed": {"by the learned potential": 24, "by DFT": 3}, "in_ωB97X-D3(BJ)": {"parts": [{"part": "Zr", "count": 1, "Hirshfeld_charge_e": 0.75, "Hirshfeld_spin": 0.0}, {"part": "Cl", "count": 2, "distances_Å": {"Zr–Cl": 2.301}, "Hirshfeld_charge_e": -0.12, "Hirshfeld_spin": 0.0}, {"part": "Cl", "count": 1, "distances_Å": {"Zr–Cl": 2.32}, "Hirshfeld_charge_e": -0.14, "Hirshfeld_spin": 0.0}, {"part": "OSiMe3", "count": 1, "distances_Å": {"Zr–O": 1.97}, "Hirshfeld_charge_e": 0.64, "Hirshfeld_spin": 0.99}], "angles_degrees": {"Cl–Zr–Cl": [112, 114], "Cl–Zr–O": [101, 108, 109]}, "zero_point_energy_eV": 3.186, "atoms_Å": "Zr 0.000 0.000 0.000; Cl 0.180 -1.458 -1.770; Cl -1.976 1.175 0.058; Cl 0.461 -1.042 2.020; C 3.964 0.496 1.234; Si 2.677 2.150 0.523; C 3.810 2.938 -0.683; C 2.309 2.958 2.129; O 1.490 1.285 -0.104; H 4.763 1.090 1.695; H 3.238 0.008 1.897; H 4.179 0.015 0.273; H 3.274 3.805 -1.110; H 4.726 3.308 -0.199; H 4.070 2.260 -1.509; H 1.629 3.804 1.921; H 1.801 2.277 2.827; H 3.218 3.360 2.600"}}, {"species": "ZrCl3(OSiMe3)⁻", "spin": "doublet", "⟨S²⟩_in_ωB97M-V": 0.75, "starts_relaxed": {"by the learned potential": 24, "by DFT": 3}, "in_ωB97X-D3(BJ)": {"parts": [{"part": "Zr", "count": 1, "Hirshfeld_charge_e": 0.43, "Hirshfeld_spin": 0.84}, {"part": "Cl", "count": 1, "distances_Å": {"Zr–Cl": 2.439}, "Hirshfeld_charge_e": -0.35, "Hirshfeld_spin": 0.04}, {"part": "Cl", "count": 1, "distances_Å": {"Zr–Cl": 2.453}, "Hirshfeld_charge_e": -0.33, "Hirshfeld_spin": 0.04}, {"part": "Cl", "count": 1, "distances_Å": {"Zr–Cl": 2.45}, "Hirshfeld_charge_e": -0.36, "Hirshfeld_spin": 0.04}, {"part": "OSiMe3", "count": 1, "distances_Å": {"Zr–O": 1.978}, "Hirshfeld_charge_e": -0.39, "Hirshfeld_spin": 0.04}], "angles_degrees": {"Cl–Zr–Cl": [98, 100, 135], "Cl–Zr–O": [95, 101, 135]}, "zero_point_energy_eV": 3.226, "atoms_Å": "Zr 0.000 0.000 0.000; Cl 0.157 -2.298 0.800; Cl -1.753 1.715 -0.062; Cl 1.478 1.111 1.607; C -0.182 2.002 -3.680; Si -0.545 0.184 -3.404; C -2.395 -0.093 -3.519; C 0.303 -0.817 -4.750; O 0.017 -0.293 -1.956; H -0.676 2.603 -2.900; H -0.545 2.341 -4.665; H 0.901 2.197 -3.627; H -2.905 0.480 -2.729; H -2.792 0.228 -4.498; H -2.638 -1.159 -3.380; H 0.110 -1.893 -4.611; H 1.395 -0.663 -4.717; H -0.055 -0.529 -5.754"}}], "notes_on_the_results": {"doubts": ["The methods disagree on the spin of ZrCl3⁻: the triplet is lower in PBE0-D3(BJ), by up to 0.02 eV. The relaxed ZrCl3⁻ is taken as the singlet in every method.", "In the reference determinant of B2GP-PLYP-D3(BJ), ZrCl3⁻ is a mixture of spins (⟨S²⟩ is 0.62, against 0.00 for a pure singlet), which makes B2GP-PLYP-D3(BJ) less sure."]}, "run_times": ["ωB97X-D3(BJ) relaxations of a neutral species, with its vibrations, and its single points in four functionals and with spin–orbit coupling, and its ions at that structure, its Hartree–Fock orbitals and its dipole in small fields, in PySCF (18 atoms): 1,078 s on 16 vCPUs (AMD EPYC).", "search over the ions' shapes, conformers and spins, with the learned potential OrbMol-v2, 4 runs (4 to 18 atoms): 20 to 112 s each on 4 vCPUs (AMD EPYC).", "ωB97X-D3(BJ) relaxations of a cation, with its vibrations, and its single points in four functionals and with spin–orbit coupling, in PySCF (18 atoms): 1,397 s on 16 vCPUs (AMD EPYC).", "ωB97X-D3(BJ) relaxations of an anion, with its vibrations, and its single points in four functionals and with spin–orbit coupling, in PySCF (18 atoms): 1,223 s on 16 vCPUs (AMD EPYC).", "search over shapes, conformers and spins, with the learned potential OrbMol-v2 (17 atoms): 27 s on 4 vCPUs (AMD EPYC).", "ωB97X-D3(BJ) relaxations of a neutral species, with its vibrations, and its single points in four functionals and with spin–orbit coupling, and its ions at that structure, its Hartree–Fock orbitals and its dipole in small fields, in PySCF (17 atoms): 2,222 s on 8 vCPUs (AMD EPYC).", "ωB97X-D3(BJ) relaxations of a cation, with its vibrations, and its single points in four functionals and with spin–orbit coupling, in PySCF (17 atoms): 1,282 s on 8 vCPUs (AMD EPYC).", "ωB97X-D3(BJ) relaxations of an anion, with its vibrations, and its single points in four functionals and with spin–orbit coupling, in PySCF (17 atoms): 2,021 s on 8 vCPUs (AMD EPYC).", "ωB97X-D3(BJ) relaxations of a neutral species, with its vibrations, and its single points in four functionals and with spin–orbit coupling, and its ions at that structure, its Hartree–Fock orbitals and its dipole in small fields, in PySCF, 3 runs (1 to 14 atoms): 20 to 1,105 s each on 4 vCPUs (AMD EPYC).", "ωB97X-D3(BJ) relaxations of a cation, with its vibrations, and its single points in four functionals and with spin–orbit coupling, in PySCF, 3 runs (1 to 14 atoms): 14 to 470 s each on 4 vCPUs (AMD EPYC).", "ωB97X-D3(BJ) relaxations of an anion, with its vibrations, and its single points in four functionals and with spin–orbit coupling, in PySCF, 3 runs (1 to 14 atoms): 13 to 1,141 s each on 4 vCPUs (AMD EPYC)."]}